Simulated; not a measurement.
{"formula": "Zn2GaO2N", "space_group": "Cmc2_1", "property": "Seebeck coefficient against doping and temperature", "of": {"carriers": "holes"}, "method": {"name": "Boltzmann equation at a constant relaxation time, on r²SCAN's bands with spin–orbit coupling", "program": "The DFT code and BoltzTraP2 26.3.1"}, "notes": ["BoltzTraP2 interpolated the bands from 127 k-points that symmetry leaves distinct, and misses further points near the edges by about 1 meV.", "Each mass is that of one parabolic band with as many holes and the same conductivity or Seebeck coefficient.", "The values without an axis are for grains of all orientations side by side.", "While one sign of carrier conducts, the coefficient depends on how the relaxation time changes with energy, and not on its length. The second set of values has scattering in proportion to the density of states, which in doped crystals missed measurements by more, nearly always falling short, and sometimes had the wrong sign.", "Doping only moves the Fermi level in the static crystal's bands, which is crude at 10²¹ per cm³. Phonon drag and polarons are left out, and whether the crystal can be so doped or so heated isn't calculated.", "The remaining notes are on the crystal's structure and ground state.", "The gap of an oxide of Zn, Cd, In or tetravalent Sn in r²SCAN is often half the real one."], "caution": "Some of these results are doubtful; see the notes after them.", "values": {"net_doping_per_cm3": [1e+18, 1e+19, 1e+20, 1e+21], "seebeck_coefficient_microvolt_per_K": {"300 K": [625, 429, 243, 109], "600 K": [754, 556, 361, 186], "900 K": [817, 619, 422, 233]}, "seebeck_coefficient_with_scattering_by_density_of_states_microvolt_per_K": {"300 K": [527, 331, 154, 47], "600 K": [654, 456, 264, 107], "900 K": [692, 530, 334, 156]}, "seebeck_coefficient_by_axis_microvolt_per_K": {"a": {"300 K": [662, 465, 276, 129], "600 K": [783, 585, 388, 204], "900 K": [836, 638, 440, 247]}, "b": {"300 K": [595, 399, 217, 94], "600 K": [727, 529, 335, 166], "900 K": [794, 596, 400, 214]}, "c": {"300 K": [642, 445, 252, 106], "600 K": [756, 558, 362, 186], "900 K": [819, 622, 424, 235]}}, "conductivity_over_relaxation_time_1e18_per_ohm_m_s": {"300 K": [0.015, 0.14, 1.4, 11], "600 K": [0.012, 0.12, 1.2, 11], "900 K": [0.01, 0.1, 1.0, 9.6]}, "conductivity_over_relaxation_time_by_axis_1e18_per_ohm_m_s": {"a": {"300 K": [0.01, 0.1, 1.0, 11], "600 K": [0.011, 0.11, 1.1, 11], "900 K": [0.01, 0.1, 1.0, 10]}, "b": {"300 K": [0.02, 0.2, 1.8, 12], "600 K": [0.013, 0.13, 1.2, 10], "900 K": [0.0097, 0.097, 0.96, 8.7]}, "c": {"300 K": [0.014, 0.14, 1.4, 12], "600 K": [0.012, 0.12, 1.2, 11], "900 K": [0.01, 0.1, 1.0, 9.7]}}, "undoped_seebeck_coefficient_microvolt_per_K": {"900 K": -737}, "undoped_seebeck_coefficient_with_scattering_by_density_of_states_microvolt_per_K": {"900 K": -839}, "undoped_seebeck_coefficient_by_axis_microvolt_per_K": {"a": {"900 K": -731}, "b": {"900 K": -742}, "c": {"900 K": -738}}, "undoped_conductivity_over_relaxation_time_1e18_per_ohm_m_s": {"900 K": 0.00057}, "undoped_conductivity_over_relaxation_time_by_axis_1e18_per_ohm_m_s": {"a": {"900 K": 0.00056}, "b": {"900 K": 0.00057}, "c": {"900 K": 0.00058}}, "undoped_carriers_of_each_sign_per_cm3": {"900 K": 4200000000000000.0}, "fermi_level_below_the_valence_band_top_eV": {"300 K": [-0.12, -0.06, 0.01, 0.11], "600 K": [-0.31, -0.19, -0.07, 0.07], "900 K": [-0.53, -0.35, -0.17, 0.02]}, "conductivity_mass_in_electron_masses": {"300 K": [1.9, 1.9, 2.0, 2.5], "600 K": [2.4, 2.4, 2.4, 2.6], "900 K": [2.8, 2.8, 2.8, 2.9]}, "seebeck_mass_in_electron_masses": {"300 K": [2.8, 2.8, 3.0, 4.0], "600 K": [3.8, 3.8, 3.8, 4.2], "900 K": [4.1, 4.1, 4.1, 4.2]}, "highest_power_factor_over_relaxation_time_1e10_W_per_m_K2_s": {"300 K": 14, "600 K": 37, "900 K": 52}, "doping_at_that_power_factor_per_cm3": {"300 K": 1e+21, "600 K": 1e+21, "900 K": 1e+21}, "seebeck_coefficient_at_that_power_factor_microvolt_per_K": {"300 K": 109, "600 K": 186, "900 K": 233}, "gap_of_these_bands_eV": 1.57}, "structure": {"cell": {"a": 9.607, "b": 5.59, "c": 5.229}, "sites": [["Zn", "8b", 0.1613, 0.1707, 0], ["Ga", "4a", 0, 0.3443, 0.4941], ["O", "8b", 0.1602, 0.1729, 0.6118], ["N", "4a", 0, 0.3433, 0.1331]], "relaxed_in": "r²SCAN", "starting_structure": "a calculated one from the Alexandria database"}, "ground_state": {"method": "r²SCAN", "program": "dft", "energy_above_hull_meV_per_atom": 18, "magnetic_order": "none"}, "notes_on_the_results": {"notes": ["The bands have a gap of 1.57 eV, against a gap of 1.57 eV without spin–orbit coupling.", "Within 0.3 eV of their top, the valence bands have maxima at Γ (one valley), at Γ (one valley, 0.02 eV lower) and at Γ (one valley, 0.09 eV lower).", "At 900 K and light doping, the undoped crystal's own electrons and holes shrink the second set's values, which then hang on the gap.", "The undoped values hang on the gap, and the coefficient above all on the assumption that electrons and holes have the same relaxation time. At 900 K they hold only for a perfect crystal, since a real one's defects can outnumber so few carriers. At 900 K the coefficient can be tens of μV/K off, since the sums count no state over 18 kT from the Fermi level. At 300 and 600 K the gap is too wide for the sums to give them.", "The highest power factor is sought among the dopings of 10¹⁷ to 10²¹ per cm³ that give the coefficient the carriers' own sign, and leave the Fermi level within 0.5 eV of the gap. At 300, 600 and 900 K it is still rising at one of those limits."], "on_the_method": {"known_error": "In our only tests with gaps over 1 eV in r²SCAN, on three oxides and TiCoSb, whose gaps reach 2.2 eV, it fell short of all 14 measured coefficients, typically by a third."}}, "run_times": {"this_property": ["r²SCAN+SOC single point with band energies, 3 runs (12 atoms, 72 k-points): from 21 s (bands at 58 k-points) to 27 s (bands at 27 k-points) on 16 vCPUs, summing to 70 s.", "r²SCAN+SOC single point with band energies (12 atoms, 72 k-points, bands at 4 k-points): 26 s on 4 vCPUs (AMD EPYC).", "BoltzTraP2, band interpolation and Boltzmann transport (12 atoms, 12 bands, 127 irreducible k-points): 16 s on 4 vCPUs (AMD EPYC).", "BoltzTraP2, band interpolation and search for valleys (12 atoms, 12 bands, 127 irreducible k-points): 17 s on 4 vCPUs (AMD EPYC).", "Together these used 23 vCPU-minutes."]}}